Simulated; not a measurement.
{"formula": "TiSnF6", "space_group": "C2/c", "property": "Seebeck coefficient against doping and temperature", "of": {"carriers": "holes"}, "method": {"name": "Boltzmann equation at a constant relaxation time, on HSE06's bands with spin–orbit coupling, as our own script fitted them to its levels and r²SCAN's", "program": "The DFT code and BoltzTraP2 26.3.1", "known_error": "In our only tests with gaps over 1 eV in r²SCAN, on three oxides and TiCoSb, whose gaps reach 2.2 eV, it fell short of all 14 measured coefficients, typically by a third. Our checks add no k-points between the lines that a note describes, so a value can occasionally be off by several times what they show, above all where many bands cross near an edge, as in a supercell."}, "notes": ["Each mass is that of one parabolic band with as many holes and the same conductivity or Seebeck coefficient.", "The values without an axis are for grains of all orientations side by side. In so low a symmetry the axes are the conductivity's principal ones, which are found anew at each doping and temperature.", "While one sign of carrier conducts, the coefficient depends on how the relaxation time changes with energy, and not on its length. The second set of values has scattering in proportion to the density of states, which in doped crystals missed measurements by more, nearly always falling short, and sometimes had the wrong sign.", "The highest power factor is sought among the dopings of 10¹⁷ to 10²¹ per cm³ that give the coefficient the carriers' own sign, and leave the Fermi level within 0.5 eV of the gap.", "Doping only moves the Fermi level in the static crystal's bands, which is crude at 10²¹ per cm³. Phonon drag and polarons are left out, and whether the crystal can be so doped or so heated isn't calculated.", "The remaining notes are on the crystal's structure and ground state.", "The gap of a halide in r²SCAN is typically 25 to 35% too narrow, by our tests."], "caution": "The crystal's structure or ground state is in some doubt; see the notes after the results.", "values": {"net_doping_per_cm3": [1e+18, 1e+19, 1e+20, 1e+21], "seebeck_coefficient_microvolt_per_K": {"300 K": [629, 431, 243, 97], "600 K": [730, 532, 336, 151], "900 K": [775, 576, 378, 185]}, "seebeck_coefficient_with_scattering_by_density_of_states_microvolt_per_K": {"300 K": [551, 354, 166, 35], "600 K": [654, 455, 260, 85], "900 K": [714, 516, 319, 133]}, "seebeck_coefficient_by_axis_microvolt_per_K": {"best conducting": {"300 K": [638, 441, 253, 106], "600 K": [740, 542, 345, 159], "900 K": [782, 583, 385, 190]}, "second": {"300 K": [623, 426, 237, 88], "600 K": [721, 522, 326, 142], "900 K": [768, 570, 372, 179]}, "third": {"300 K": [624, 426, 238, 95], "600 K": [726, 528, 332, 149], "900 K": [772, 573, 375, 182]}}, "conductivity_over_relaxation_time_1e18_per_ohm_m_s": {"300 K": [0.017, 0.17, 1.6, 13], "600 K": [0.012, 0.12, 1.2, 10], "900 K": [0.0089, 0.089, 0.88, 7.7]}, "conductivity_over_relaxation_time_by_axis_1e18_per_ohm_m_s": {"best conducting": {"300 K": [0.018, 0.18, 1.8, 17], "600 K": [0.015, 0.15, 1.4, 13], "900 K": [0.011, 0.11, 1.1, 9.9]}, "second": {"300 K": [0.018, 0.18, 1.7, 13], "600 K": [0.012, 0.12, 1.2, 9.6], "900 K": [0.0085, 0.085, 0.83, 7.2]}, "third": {"300 K": [0.014, 0.14, 1.4, 11], "600 K": [0.01, 0.1, 0.98, 8.2], "900 K": [0.0072, 0.072, 0.71, 6.2]}}, "fermi_level_below_the_valence_band_top_eV": {"300 K": [-0.12, -0.06, 0.0, 0.1], "600 K": [-0.31, -0.19, -0.07, 0.07], "900 K": [-0.53, -0.36, -0.18, 0.02]}, "conductivity_mass_in_electron_masses": {"300 K": [1.7, 1.7, 1.7, 2.1], "600 K": [2.3, 2.3, 2.3, 2.8], "900 K": [3.2, 3.2, 3.2, 3.6]}, "seebeck_mass_in_electron_masses": {"300 K": [2.9, 2.9, 3.0, 3.5], "600 K": [3.1, 3.1, 3.1, 3.1], "900 K": [2.9, 2.9, 2.9, 2.8]}, "highest_power_factor_over_relaxation_time_1e10_W_per_m_K2_s": {"300 K": 14, "600 K": 24, "900 K": 26}, "doping_at_that_power_factor_per_cm3": {"300 K": 6e+20, "600 K": 7e+20, "900 K": 9e+20}, "seebeck_coefficient_at_that_power_factor_microvolt_per_K": {"300 K": 127, "600 K": 174, "900 K": 191}, "gap_of_these_bands_eV": 4.08}, "structure": {"cell": {"a": 9.748, "b": 5.015, "c": 9.907, "beta": 103.46}, "sites": [["Ti", "4c", 0.25, 0.25, 0], ["Sn", "4e", 0, 0.2419, 0.25], ["F", "8f", 0.0925, 0.417, 0.8781], ["F", "8f", 0.1435, 0.0523, 0.4975], ["F", "8f", 0.1868, 0.3753, 0.1545]], "relaxed_in": "r²SCAN", "starting_structure": "a guess, made by putting other elements into another crystal's structure, and relaxing or resizing it with learned potentials"}, "ground_state": {"method": "r²SCAN", "program": "dft", "energy_above_hull_meV_per_atom": 7, "magnetic_order": "none"}, "notes_on_the_results": {"notes": ["The bands are r²SCAN's, corrected by a fit to HSE06's own levels at 41 k-points. Near the edges the fit misses a point that is left out of it by about 2 meV, on average.", "The bands have a gap of 4.08 eV, against a gap of 2.99 eV in r²SCAN with spin–orbit coupling.", "Within 0.3 eV of their top, the valence bands have maxima at the zone-boundary point k = (0.5, 0.5, −0.5) (2 valleys), at the zone-boundary point k = (1, 0, 0) (one valley, 0.05 eV lower), at Γ (one valley, 0.17 eV lower) and at a point near k = (1.02, 0.31, −0.19) (2 valleys, 0.25 eV lower). Here k is in the reciprocal axes of the conventional cell. Valleys with a barrier of under 15 meV between them count as one. Where two bands cross, the interpolation can make the crossing look like a valley.", "The sums count the calculated bands' states within 1.2 eV of the band edges, with BoltzTraP2's limit on the Fermi function's argument (fd._FD_XMAX) set to 60. For the second set, our script finds the mean squared velocity at each energy in bins of 0.005 meV, on up to eight randomly shifted k-meshes.", "BoltzTraP2 interpolated the bands from 490 k-points that symmetry leaves distinct, and misses further points near the edges by about 1 meV. The crystal's lattice planes lie up to 9.6 Å apart, so each k-point near a band edge was put on a line of 12 across the zone, at right angles to those planes. As a check, the sums were repeated with lines of half as many, and with a Fourier series that is smoother from one line to the next, each time with other random shifts. That changes the given tables of Seebeck coefficients and conductivities by 2% or less, with a coefficient's size taken as at least 86 μV/K and at most 500.", "The remaining notes are on the crystal's structure and ground state.", "The crystal lies 7 meV per atom above another structure of this formula, one from our own calculations in space group P-1."]}, "run_times": {"this_property": ["r²SCAN+SOC single point with band energies, 3 runs (16 atoms, 50 k-points): from 19 s (bands at 11 k-points) to 38 s (bands at 106 k-points) on 16 vCPUs (Intel Xeon), summing to 81 s.", "Gaussian-process model of a hybrid's correction to the bands, 3 runs: 1 s each on 4 vCPUs (AMD EPYC), summing to 3 s.", "HSE06+SOC single point with band energies, 3 runs (16 atoms, 24 k-points, light settings): from 1.9 min (bands at 9 k-points) to 2.4 min (bands at 12 k-points) on 16 vCPUs (Intel Xeon), summing to 6.0 min.", "r²SCAN+SOC single point with band energies, 4 runs (16 atoms, 50 k-points): from 30 s to 83 s (both of those: bands at 94 k-points) on 16 vCPUs (Intel Xeon), summing to 4.1 min.", "BoltzTraP2, band interpolation and Boltzmann transport, 3 runs (16 atoms, 8 bands): from 23 s to 26 s (both of those: 490 irreducible k-points) on 4 vCPUs (Intel Xeon), summing to 73 s.", "BoltzTraP2, band interpolation and search for valleys (16 atoms, 8 bands, 119 irreducible k-points): 4 s on 4 vCPUs (Intel Xeon).", "Together these used 3.2 vCPU-hours."]}}